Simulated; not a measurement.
{"formula": "HfZr2Ni4Ge4", "space_group": "Immm", "property": "relaxed structure and formation energy", "method": {"name": "r²SCAN", "program": "dft", "known_error": "On alloys and other crystals with few anions or none in our tests, it missed measured formation enthalpies by 0.05 eV per atom and volumes by 1.5% on average. Its competing phases and elements may have used any of our builds. Put on one zero, their energies agreed within 0.13 meV per atom in nine of ten, but about one magnetic run in fifty ended in another state."}, "notes": ["A learned potential took the relaxation's first steps, and DFT finished it. No distortion of lower symmetry was looked for, except any that an order of spins or orbitals brings, so the crystal may be unstable against one.", "The values with spin–orbit coupling rest on a further run, with no atom moved. All the others leave it out.", "The hull is built from a list of measured and predicted phases of these elements, in the same method. Most of those were relaxed by a learned potential and then loosely by DFT, which in a few left the potential's cell as it was.", "In our tests the cohesive energies of 22 transition metals missed by 0.4 eV per atom on average, and a compound carries its elements' errors in proportion.", "The states at the Fermi level are averaged over about 0.1 eV.", "A label such as Ge1 counts that element's sites, in the structure's order.", "Our list of phases has no other structure of this formula, so none was compared."], "structure": {"cell": {"a": 3.916, "b": 6.476, "c": 12.91}, "sites": [["Hf", "2a", 0, 0, 0], ["Zr", "4j", 0.5, 0, 0.372], ["Ni", "8l", 0, 0.301, 0.3229], ["Ge", "4h", 0, 0.2015, 0.5], ["Ge", "4i", 0, 0, 0.2128]], "relaxed_in": "r²SCAN", "before_relaxation": {"source": "a calculated one from the Open Quantum Materials Database", "space_group": "Immm", "cell": {"a": 3.936, "b": 6.548, "c": 13.018}, "sites": [["Hf", "2a", 0, 0, 0], ["Zr", "4j", 0.5, 0, 0.3725], ["Ni", "8l", 0, 0.3005, 0.3237], ["Ge", "4h", 0, 0.2005, 0.5], ["Ge", "4i", 0, 0, 0.2133]]}}, "values": {"formation_energy_eV_per_atom": -0.722, "energy_above_hull_meV_per_atom": 19, "cohesive_energy_eV_per_atom": 5.44, "band_gap_eV": 0.0, "states_at_fermi_level_per_eV_per_atom": 0.32, "unenhanced_sommerfeld_coefficient_mJ_per_K2_per_mol_of_atoms": 0.75, "density_g_per_cm3": 8.99, "volume_Å3_per_atom": 14.88, "magnetic_order": "none", "formation_energy_with_spin_orbit_eV_per_atom": -0.721, "band_gap_with_spin_orbit_eV": 0.0, "states_at_fermi_level_with_spin_orbit_per_eV_per_atom": 0.32, "dimensions_of_bonding": 3, "is_polar": false, "nearest_neighbours_Å": {"Ni–Ge": 2.38, "Hf–Ge": 2.75, "Zr–Ni": 2.83}, "neighbours": {"Hf": "6 Ge at 2.75 Å, 8 Ni at 3.27 Å and 4 Zr at 3.64 Å", "Zr": "6 Ni at 2.83 Å, 6 Ge (2 at 2.84 and 4 at 2.88 Å), 1 Zr at 3.31 Å and 2 Hf at 3.64 Å [2 more Ge at 3.42 Å]", "Ni": "4 Ge (1 at 2.38, 2 at 2.39 and 1 at 2.41 Å), 3 Ni (1 at 2.58 and 2 at 2.80 Å), 3 Zr at 2.83 Å and 2 Hf at 3.27 Å", "Ge1": "2 Ni at 2.38 Å, 1 Ge at 2.61 Å, 2 Hf at 2.75 Å and 4 Zr at 2.88 Å", "Ge2": "6 Ni (4 at 2.39 and 2 at 2.41 Å), 1 Hf at 2.75 Å and 2 Zr at 2.84 Å"}, "shortest_distances_of_other_pairs_Å": {"Hf–Hf": 3.92}, "lowest_mixture_of_other_formulas": [{"formula": "Zr3Ni4Ge4", "space_group": "Immm", "share_of_atoms": 0.5, "formation_energy_eV_per_atom": -0.759, "structure_is_by_analogy": true}, {"formula": "Hf2ZrNi4Ge4", "space_group": "Immm", "share_of_atoms": 0.5, "formation_energy_eV_per_atom": -0.724, "structure_is_from": "OQMD"}], "energy_above_that_mixture_meV_per_atom": 19}, "notes_on_the_results": {"notes": ["The formation energy is relative to hcp Hf, ω-Zr (lower in r²SCAN than its usual form), ferromagnetic fcc Ni and diamond Ge.", "No lower state came from starting with parallel or opposed spins."]}, "run_times": {"relaxation_and_ground_state": ["The learned potential PET-OMat, first guess at the structure, which DFT may not use (11 atoms): 11 s on 4 vCPUs (AMD EPYC).", "r²SCAN single point, 8 runs (11 atoms): from 16 s (192 k-points, light settings) to 33 s (192 k-points, spin-polarised, light settings) on 4 vCPUs (AMD EPYC), summing to 3.5 min.", "r²SCAN single point, 3 runs (spin-polarised, light settings): from 14 s (11 atoms, 192 k-points) to 20 s (22 atoms, 96 k-points) on 16 vCPUs (AMD EPYC), summing to 53 s.", "r²SCAN relaxation (11 atoms, 240 k-points, 5 steps): 9 s on 16 vCPUs (AMD EPYC).", "r²SCAN single point with band energies (11 atoms, 288 k-points, bands at 210 k-points): 16 s on 16 vCPUs (AMD EPYC).", "r²SCAN single point with density of states (11 atoms, 135 k-points, 1,080-point k-mesh for the density of states): 12 s on 16 vCPUs (AMD EPYC).", "r²SCAN+SOC single point with density of states (11 atoms, 135 k-points, 1,080-point k-mesh for the density of states): 38 s on 16 vCPUs (AMD EPYC).", "Together these used 49 vCPU-minutes."]}}